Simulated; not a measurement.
{"formula": "Sn2TeS", "space_group": "R-3m", "property": "band gap", "method": {"name": "HSE06, without phonons or spin–orbit coupling, but for the values that name the coupling", "program": "dft", "known_error": "In our tests HSE06 closed several narrow gaps, of up to 0.3 eV, and an optical one of 0.75 eV. A zero can also be false where the real crystal has a lower symmetry."}, "notes": ["The calculation keeps the crystal's symmetry, so it could miss a gap that needs orbitals or charges to order, or atoms to pair.", "The remaining notes are on the crystal's structure and ground state.", "The ground state's two gaps alone don't show whether spin–orbit coupling has inverted the bands."], "caution": "The crystal's structure or ground state is in some doubt; see the notes after the results.", "values": {"band_gap_eV": 0.0, "band_gap_with_spin_orbit_eV": 0.0}, "structure": {"cell": {"a": 4.293, "c": 20.827}, "sites": [["Sn", "6c", 0, 0, 0.2411], ["Te", "3a", 0, 0, 0], ["S", "3b", 0, 0, 0.5]], "relaxed_in": "r²SCAN+rVV10", "starting_structure": "a calculated one from the Alexandria database"}, "ground_state": {"method": "r²SCAN+rVV10", "program": "dft", "energy_above_hull_meV_per_atom": 70, "band_gap_eV": 0.0, "band_gap_with_spin_orbit_eV": 0.05, "magnetic_order": "none"}, "notes_on_the_results": {"notes": ["The valence and conduction bands overlap, by at least 0.07 eV.", "When HSE06 is made self-consistent with spin–orbit coupling, any gap is still under 0.05 eV.", "The remaining notes are on the crystal's structure and ground state.", "The ground state's bands, in r²SCAN+rVV10, touch or overlap only slightly, and that functional can close a real gap."]}, "run_times": {"this_property": ["HSE06 single point with band energies (4 atoms, 196 k-points, bands at 7 k-points): 16 s on 16 vCPUs (AMD EPYC).", "HSE06+SOC single point with band energies (4 atoms, 196 k-points, bands at 2 k-points): 2.2 min on 16 vCPUs (AMD EPYC).", "Together these used 40 vCPU-minutes."]}}